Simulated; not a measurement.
{"formula": "RaIrF6", "space_group": "R-3", "property": "effective masses", "method": {"name": "r²SCAN without spin–orbit coupling or phonons, as the bare bands' conductivity masses, averaged over each edge's carriers at 300 K", "program": "The DFT code and BoltzTraP2 26.3.1"}, "notes": ["A carrier's mass is the harmonic mean over directions.", "The distance to the next band is the least at one k-point, among the states within 0.1 eV of the edge.", "The masses are averaged over magnetic domains.", "A density-of-states mass is that of one band with both spins which would hold as many carriers.", "Spin–orbit coupling on its heavy atoms can change the masses markedly.", "The moments are held in their order, which a real crystal may have lost at 300 K. Another order, even of nearly the same energy, can halve or double a heavy mass.", "Coordinates of k are in the reciprocal axes of the conventional cell.", "The remaining notes are on the crystal's structure and ground state.", "Nearly all the compounds of Ra from which the hull is built are copies of like elements' compounds, so a missing competing phase is likelier than usual.", "With spin–orbit coupling a gap in r²SCAN is usually too narrow, so it needn't be nearer the real one than the gap without.", "The magnetic orders were compared without spin–orbit coupling, which is strong on Ir, and can change which is lowest.", "r²SCAN can choose the wrong magnetic order, or give one to a crystal that really has none."], "caution": "Some of these results are doubtful; see the notes after them.", "values": {"electron_mass_mₑ": 43, "electron_masses_by_direction_mₑ": {"in the ab plane": 49, "along c": 35}, "electron_density_of_states_mass_mₑ": 17, "effective_density_of_conduction_states_at_300_K_per_cm3": 1.8e+21, "conduction_bottom_at": "zone-boundary point k = (0.5, 0.5, 0)", "distance_to_the_next_conduction_band_of_its_spin_eV": 2.84, "distance_to_the_conduction_bottom_of_the_other_spin_eV": 2.55, "hole_mass_mₑ": 20, "hole_masses_by_direction_mₑ": {"in the ab plane": 24, "along c": 15}, "hole_density_of_states_mass_mₑ": 17, "effective_density_of_valence_states_at_300_K_per_cm3": 1.8e+21, "valence_top_at": "zone-boundary point k = (0.5, 0, 0.5)", "distance_to_the_next_valence_band_of_its_spin_eV": 0.0, "distance_to_the_valence_top_of_the_other_spin_eV": 0.26}, "structure": {"cell": {"a": 7.518, "c": 7.41}, "sites": [["Ra", "3a", 0, 0, 0], ["Ir", "3b", 0, 0, 0.5], ["F", "18f", 0.0665, 0.2293, 0.6613]], "relaxed_in": "r²SCAN", "starting_structure": "a calculated one, made by putting other elements into a structure from the Materials Project or the Crystallography Open Database, with its cell estimated from like compounds, by learned potentials and a fit to DFT's volumes"}, "ground_state": {"method": "r²SCAN", "program": "dft", "energy_above_hull_meV_per_atom": 0, "magnetic_order": "ferromagnetic", "kind_of_order_is_decided_in_this_method": false}, "notes_on_the_results": {"notes": ["The gap of these bands, 0.58 eV, is well under HSE06's, 2.16, so their edges may be other states than the real ones, or have other shapes.", "The remaining notes are on the crystal's structure and ground state.", "The magnetic order is undecided, since the lowest states are too close to rank with confidence.", "A distortion to a lower symmetry strains the crystal by up to 2.2% and shifts atoms by up to 0.02 Å, which is averaged out in the structure that is given.", "Without a U, the gap in r²SCAN of a compound with moments on an open d shell can be several times too narrow."], "on_the_method": {"known_error": "We have no test on magnets or on bands as narrow as its electrons' and holes', whose masses depend strongly on the functional, and whose real carriers often hop as small polarons."}}, "run_times": {"this_property": ["r²SCAN single point with band energies, 5 runs (8 atoms, 360 k-points, spin-polarised): from 30 s (bands at 303 k-points) to 51 s (bands at 320 k-points) on 16 vCPUs, summing to 3.3 min.", "BoltzTraP2, band interpolation and Boltzmann transport (8 atoms, 5 bands, 507 irreducible k-points): 6 s on 4 vCPUs (AMD EPYC).", "Together these used 53 vCPU-minutes."]}}